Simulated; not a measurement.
{"formula": "Sr3PdGe3", "space_group": "C2/m", "property": "orbital make-up of the electronic states", "method": {"name": "r²SCAN, with Löwdin's projections of the states", "program": "our DFT code", "known_error": "In our tests on 61 crystals, our DFT code and VASP agreed within 0.05 eV on a centre and 1 point on a share nine times in ten, but another choice of orbitals often changes a share by 10 to 60% of itself, and typically moves a centre by 0.1 eV, or by 0.3 for an early metal's d and 0.7 for a metal's p."}, "notes": ["Our DFT code projects the states on free atoms' orbitals, made orthogonal by Löwdin's method, and our own script averages over energy, so counts and shares are approximate.", "A shell's centre is the mean energy of the middle 80% of its filled states, over all its element's atoms, and its marks are the means around their 10% and 90% points. Its count includes its share of the bonds, so a formally empty shell has one too.", "Energies are from the Fermi level, and states are counted down to −12 eV, or −17 for Ge 4s and Ge 4p. A shell may have gaps between its marks, so its centre is a mean and needn't be a level. Weight in a distant band can pull a mark far out, and the centre too.", "Densities of states are of both spins, and are converged to about 5%, except beside narrow peaks and in dips. Those at the Fermi level are averaged over about 0.1 eV, so beside a steep edge they take in its tail.", "The rest of the states lies in shells that aren't named, such as most elements' outer s, or in no orbital, as between the atoms. Most metals' empty p shells aren't projected on, so their neighbours' counts and shares take in part of that weight.", "The empty d shell of Sr is projected on for the shares, and not for the counts.", "The d shell of Sr is wide enough to take in part of the neighbours' states, so its weight at the Fermi level can be too high."], "structure": {"cell": {"a": 11.434, "b": 4.567, "c": 15.165, "beta": 109.56}, "sites": [["Sr", "4i", 0.0438, 0, 0.2746], ["Sr", "4i", 0.1717, 0, 0.5773], ["Sr", "4i", 0.3111, 0, 0.8932], ["Pd", "4i", 0.4104, 0, 0.1261], ["Ge", "4i", 0.0579, 0, 0.9461], ["Ge", "4i", 0.341, 0, 0.2733], ["Ge", "4i", 0.4661, 0, 0.5745]], "relaxed_in": "r²SCAN", "starting_structure": "a calculated one from the Alexandria database"}, "values": {"filled_shells": {"Pd 4d": {"electrons_per_atom": 9.5, "centre_eV": -2.85, "lower_mark_eV": -3.6, "upper_mark_eV": -1.7}, "Ge 4s": {"electrons_per_atom": 1.6, "centre_eV": -8.17, "lower_mark_eV": -9.9, "upper_mark_eV": -4.4}, "Ge 4p": {"electrons_per_atom": 3.5, "centre_eV": -1.98, "lower_mark_eV": -4.7, "upper_mark_eV": -0.5}}, "states_at_the_fermi_level_per_eV_per_atom": 0.38, "mean_states_per_eV_per_atom_in_ranges_from_the_fermi_level": {"−1.5 to 0 eV": 0.62, "−0.3 to 0 eV": 0.4, "0 to 0.3 eV": 0.35, "0 to 1.5 eV": 0.41}, "shares_at_the_fermi_level_percent": {"Ge 4p": 49, "Sr 4d": 31, "Pd 4d": 11, "Ge 4s": 2, "the rest": 8}, "states_at_the_fermi_level_per_eV_per_atom_of_its_element": {"Sr 4d": 0.27, "Pd 4d": 0.28, "Ge 4s": 0.017, "Ge 4p": 0.43}}, "ground_state": {"method": "r²SCAN", "program": "our DFT code", "energy_above_hull_meV_per_atom": 20, "magnetic_order": "none"}, "notes_on_the_results": {"notes": ["Within 1.5 eV of the Fermi level the density of states, per eV and atom and averaged over about 0.1 eV, is highest (0.82) at −1.00 eV. Within 1.5 eV of the Fermi level it is lowest (0.24) at +0.75 eV."]}, "run_times": {"this_property": ["Our DFT code, r²SCAN single point with density of states, 2 runs (14 atoms, 9×9×9 k-mesh, 16×16×16 k-mesh for the density of states): 3.8 to 4.9 min each on 16 vCPUs (AMD EPYC).", "Of these, the runs added for the analysis of the shells (methods run: r²SCAN) used 61 vCPU-minutes.", "Of these, the runs added for the analysis of the Fermi level (methods run: r²SCAN) used 79 vCPU-minutes.", "A calculation may also rest on runs that weren't added for it."]}}